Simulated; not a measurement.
{"formula": "Ba2MgMoO6", "space_group": "Fm-3m", "property": "point defect", "of": {"defect": "Mg on Ba's site"}, "method": {"name": "HSE06 supercell at one k-point, with the atoms held where r²SCAN left them after a search in PBEsol, and corrected for its size", "program": "VASP 6.6.1, with our DFT code for the band gap and the permittivities, and pydefect 0.10.1 for the correction"}, "notes": ["An electron that might trap itself beside it wasn't sought. This Mg has no valence electron left to give once the defect's charge is 0, so at +2 the further holes are on the host's atoms. Only the nearest neighbours are listed, so longer bonds may be left out.", "In such a compound of Mo, HSE06's gap may be too wide as well as too narrow, and the levels' depths err with it.", "The remaining notes are on the crystal's structure and ground state.", "The gap in r²SCAN is typically 20 to 30% too narrow, by our tests."], "caution": "Some of these results are doubtful; see the notes after them.", "structure": {"cell": {"a": 8.098}, "sites": [["Ba", "8c", 0.25, 0.25, 0.25], ["Mg", "4a", 0, 0, 0], ["Mo", "4b", 0.5, 0.5, 0.5], ["O", "24e", 0.2618, 0, 0]], "relaxed_in": "r²SCAN", "starting_structure": "a calculated one from the Materials Cloud three-dimensional crystals database, as copied in the data set Massive Atomic Diversity"}, "values": {"host_band_gap_eV": 3.46, "stable_charges": null, "transition_levels": [{"charges": "+2/0", "above_valence_band_eV": null, "below_conduction_band_eV": null}, {"charges": "0/-1", "above_valence_band_eV": null, "below_conduction_band_eV": null}]}, "ground_state": {"method": "r²SCAN", "program": "our DFT code", "energy_above_hull_meV_per_atom": 0, "magnetic_order": "none"}, "notes_on_the_results": {"notes": ["Charges from +2 to −2 were calculated, in a supercell of 60 atoms whose images lie 9.9 Å apart. There, at one mean-value k-point, away from Γ, VASP relaxed 18 defect structures with PBEsol, and then, with r²SCAN, the best at each charge that the defect held. A relaxation stops, often at its first step in the second functional, once it is predicted to gain under 4 meV more in the first or 8 meV in the second, and that gain is counted. One that runs out of steps may have up to 50 meV left. The size correction (after Kumagai and Oba) uses a static permittivity of 23.", "VASP then ran HSE06 on four of the defect's structures and on the perfect cell, with the atoms held. Those are the states that were stable in r²SCAN or might become so, and the hybrid hasn't tested any other charge. The valence-band top is the perfect cell's highest level, moved by r²SCAN's step from its k-point to the true top, and the gap of 3.5 eV is HSE06's by our DFT code.", "The study in r²SCAN has these doubts. A hole traps itself beside it by 0.58 eV, and in the perfect crystal by 0.47 eV, so the defect hardly binds it, and the energy and levels at a charge of +1 aren't counted. Whether a charge more positive than 0 is stable isn't known, since that turns on an energy that this method can't give. The hybrid ran only on its structures, so a level beside a charge of +1 isn't settled here either.", "A carrier is widely spread in the hybrid. In so small a cell its exchange with itself and the size correction then make its level too deep, so that isn't settled.", "As the Fermi level rises through the gap, the defect's charge seems to go from +2 to 0, then −1. (+2/0) isn't settled, and came out 0.61 eV above the valence-band top and 2.85 eV below the conduction-band bottom. It takes more than one electron at once (negative U), and there the charge +1 lies 0.14 eV higher. (0/−1) isn't settled, and came out 3.45 eV above the valence-band top and 0.00 eV below the conduction-band bottom.", "Counting from the valence-band top, the study from r²SCAN's energies, in the same gap, has (+2/+1) at 0.42 eV; (+1/0) at 0.58 eV. That study's energy at a charge of +1 isn't plain r²SCAN's, whose self-interaction tends to spread a carrier. The trapped hole's energy is taken from its orbital, as calculated in the same structure without that carrier. Not all of that study's levels are settled.", "At a charge of 0, it has 4 O at 2.06 Å, where Ba had 12 O at 2.86 Å (of which 8 O are now 3.10 to 3.78 Å away), and lies 1.1 Å off the site. At a charge of −1, with one unpaired electron and 74% of the atoms' spin on one Mo, it has 4 O at 2.07 Å, where Ba had 12 O at 2.86 Å (of which 8 O are now 3.10 to 3.81 Å away), and lies 1.1 Å off the site. At a charge of +2, it has 7 O at 2.12 to 2.98 Å, where Ba had 12 O at 2.86 Å (of which 5 O are now 3.09 to 3.61 Å away), and lies 0.8 Å off the site, and one O atom has moved 1.6 Å towards the defect's site, and two O have formed a bond of 1.49 Å.", "At a charge of −1, HSE06 leaves a force of 1.2 eV/Å, net of any in the perfect cell, on an atom, so that state might gain up to some tenths of an eV by relaxing. At a charge of −1 a carrier has a wide orbital, which in so small a cell gains up to 0.16 eV too much by exchange with itself, so it may be bound that much less. With self-interaction taken out, the study in r²SCAN traps a hole 0.58 eV from the valence-band top, at a charge of +1. Methods can differ by half an eV or more on such a carrier, even on one structure."], "on_the_method": {"known_error": "This sort of defect wasn't checked systematically, but donors' levels deeper than 0.1 eV were 0.3 eV from measured ones on average, and anion vacancies' 0.5 eV."}}, "run_times": {"this_property": ["Our DFT code, r²SCAN single point (10 atoms, 4×4×4 k-mesh): 5 s on 4 vCPUs (AMD EPYC).", "Our DFT code, HSE06 single point (10 atoms, 4×4×4 k-mesh): 8 s on 16 vCPUs (AMD EPYC).", "Our DFT code, r²SCAN single point with band energies (10 atoms, 5×5×5 k-mesh, bands at 4 k-points): 6 s on 4 vCPUs (Intel Xeon).", "Our DFT code, r²SCAN DFPT Γ-point phonons, permittivity and Born charges with their ground state (10 atoms, 5×5×5 k-mesh, further k-points of its own for the field's response): 22 s on 16 vCPUs (Intel Xeon).", "pydefect, finite-size charge corrections, 32 runs: 1 to 3 s each on 4 vCPUs, summing to 63 s.", "Its runs, timed or not, include those on the perfect crystal, and the semilocal search for the defect's structures."]}}